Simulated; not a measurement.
{"series": "Scattering at NiAl(111), ending in Al, with adsorbed oxygen", "what_changes": "its amount", "about": "These values are gathered from the members' own records, and the series may have further members that aren't given here. A pair of members is compared in the methods that have both. The methods disagree on it if two put it in opposite orders, each by more than any stated margin, and it's otherwise too close to tell if one is within that margin. Signs are counted likewise. A percentage is null where the mean size is within the margin. Agreement between methods doesn't show that they're right.", "quantities": [{"quantity": "drift_lost", "methods_and_checks": ["Plane-wave PAW DFT in the DFT code gave the probabilities with which the face reflects each Bloch state at the Fermi level of a half-infinite crystal into each other one. Boltzmann's equation then gave what that costs a current along the face, with the crystal's own band velocities and one mean free path for all states. Nothing is fitted. Structures were relaxed in r²SCAN (with rVV10 under a sheet), in cells about 1 nm wide, but for steps and ordered layers. A learned potential first relaxed any defects and roughness, and annealed or melted any cover that was laid at random, which may have ordered. All methods share those structures. Faces and their endings were chosen by their geometry, and not by their energies. drift_lost is 0 for a face that keeps every electron's velocity along it, and 1 for a diffuse one, and it passes 1 where electrons are turned back. One minus it is the specularity that gives a thick film the same resistivity under Fuchs' boundary condition on this crystal's own Fermi surface. That isn't the one that the free-electron formula would fit, nor the share that keeps its wavevector. The added resistivity times the thickness is for one such face on a film that is much thicker than the mean free path, and doesn't depend on that path. Both are means over the current's directions in the face, unless one is named. A point defect's cross-section is the rise in drift_lost over the flat bare face's, times the area for each defect. The atoms are frozen. Left out are roughness on scales beyond the cell, any conduction by surface states or by a covering layer itself, collisions while an electron lingers at the face, and a thin film's own quantised bands. This method missed its lab check. The main method differed from 14 measured rises in resistivity of thin single-crystal films, of 6 elemental metals, by a factor of 1.8 on average (all too low), with a guessed roughness or cover and the other face diffuse. In the one magnet it was over fourfold too low. It differed from 12 measured effects of covering or roughening a face by a factor of 2.0 on average, and on differences between one metal's covers did hardly better than predicting none. Nearly all of those measurements are from one laboratory. No compound has a firm check. Earlier calculations of scattering at faces missed too. For adsorbates in eight small cells, a cutoff of 570 eV, a thicker slab and a denser self-consistent mesh each moved drift_lost by at most 1.5%, four times the summed k-points by at most 3% (but one bare face's by 7%), and a deeper and finer relaxation by at most 6%. Cells 1.5 times as wide moved it by at most 3% for four rough faces and by +13% for an oxidised one, and raised four lone adsorbates' cross-sections by 0 to 23%. A smearing of 0.2 eV can itself change a face's reflections. Quantum wave packets, in tight-binding models fitted to DFT, were run on wide unrelaxed films 4 to 10 nm thick, with a lifetime of 15 fs. Their rise over the bulk's resistivity was the following multiple of this model's for the same finite film: 1.07 to 1.4 for rough Cu(111) and Cu(100), 1.4 to 1.6 for rough Rh(111), 1.6 to 2.4 for rough Mo(100), 0.8 to 0.9 for flat Cu(111), 1.2 to 1.3 for flat Rh(111), and 1.6 to 1.9 for flat Mo(100). On flat Cu(100) they gave a rise of 2 to 4%, where this model gives under 0.5%."], "members": [{"member": "flat and bare", "r²SCAN": 0.775, "PBEsol": 0.765, "LAK": 0.778}, {"member": "one adsorbed O in the cell", "note": "It has one in each 128 Å².", "r²SCAN": 0.798, "PBEsol": 0.789, "LAK": 0.802}, {"member": "about 8 O atoms on each nm², laid at random and annealed", "r²SCAN": 0.917, "PBEsol": 0.905, "LAK": 0.914}, {"member": "about 16 O atoms on each nm², laid at random and annealed", "note": "Its two samples' drift_lost differs by 0.06. Its own record has a doubt.", "r²SCAN": 0.835, "PBEsol": 0.819, "LAK": 0.839}], "agreement": {"margin": 0.02, "all methods": {"on_each_member's_sign": {"agree": 4, "disagree": 0}, "on_each_pair's_order": {"agree": 6, "disagree": 0}}, "PBEsol against r²SCAN": {"on_each_member's_sign": {"agree": 4, "disagree": 0}, "on_each_pair's_order": {"agree": 6, "disagree": 0}, "mean_difference": -0.0118, "mean_absolute_difference_as_percent_of_the_mean_size": 1.4, "mean_absolute_difference_in_changes_between_members_as_percent_of_their_mean_size": 5.0}, "LAK against r²SCAN": {"on_each_member's_sign": {"agree": 4, "disagree": 0}, "on_each_pair's_order": {"agree": 6, "disagree": 0}, "mean_difference": 0.002, "mean_absolute_difference_as_percent_of_the_mean_size": 0.4, "mean_absolute_difference_in_changes_between_members_as_percent_of_their_mean_size": 4.8}}}]}